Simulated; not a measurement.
{"formula": "Sr2LaSe3", "space_group": "C2/m", "property": "relaxed structure and formation energy", "method": {"name": "r²SCAN+rVV10", "program": "dft"}, "notes": ["A learned potential took the relaxation's first steps, and DFT finished it. No distortion of lower symmetry was looked for, except any that an order of spins or orbitals brings, so the crystal may be unstable against one.", "The hull is built from a list of measured and predicted phases of these elements, in the same method. Most of those were relaxed by a learned potential and then loosely by DFT, which in a few left the potential's cell as it was.", "The states at the Fermi level are averaged over about 0.1 eV.", "A label such as Sr1 counts that element's sites, in the structure's order.", "The formation energy is relative to fcc Sr (ferromagnetic in r²SCAN+rVV10, unlike the real metal; the moments lower that metal by about 8 meV per Sr atom), double hcp La and trigonal Se.", "Our list of phases has no other structure of this formula, so none was compared."], "structure": {"cell": {"a": 7.541, "b": 13.072, "c": 7.572, "beta": 109.4}, "sites": [["Sr", "2a", 0, 0, 0], ["Sr", "2d", 0, 0.5, 0.5], ["Sr", "4g", 0, 0.3342, 0], ["La", "4h", 0, 0.1668, 0.5], ["Se", "4i", 0.2456, 0, 0.7458], ["Se", "8j", 0.2497, 0.168, 0.2532]], "relaxed_in": "r²SCAN+rVV10", "before_relaxation": {"source": "a calculated one from the Alexandria database", "space_group": "C2/m", "cell": {"a": 7.6, "b": 13.154, "c": 7.624, "beta": 109.4}, "sites": [["Sr", "2a", 0, 0, 0], ["Sr", "2d", 0, 0.5, 0.5], ["Sr", "4g", 0, 0.3343, 0], ["La", "4h", 0, 0.1667, 0.5], ["Se", "4i", 0.2443, 0, 0.7446], ["Se", "8j", 0.2495, 0.1686, 0.2546]]}}, "values": {"formation_energy_eV_per_atom": -2.303, "energy_above_hull_meV_per_atom": 46, "cohesive_energy_eV_per_atom": 5.01, "band_gap_eV": 0.0, "states_at_fermi_level_per_eV_per_atom": 0.35, "unenhanced_sommerfeld_coefficient_mJ_per_K2_per_mol_of_atoms": 0.83, "density_g_per_cm3": 5.2, "volume_Å3_per_atom": 29.34, "magnetic_order": "none", "dimensions_of_bonding": 3, "is_polar": false, "nearest_neighbours_Å": {"La–Se": 3.06, "Sr–Se": 3.08}, "neighbours": {"Sr1": "6 Se (2 at 3.08 and 4 at 3.11 Å) [SrSe₆ octahedron]", "Sr2": "6 Se at 3.09 Å [SrSe₆ octahedron]", "Sr3": "6 Se (2 at 3.09, 2 at 3.10 and 2 at 3.11 Å) [SrSe₆ octahedron]", "La": "6 Se at 3.06 Å [LaSe₆ octahedron]", "Se1": "2 La at 3.06 Å and 4 Sr (1 at 3.08, 1 at 3.09 and 2 at 3.10 Å)", "Se2": "2 La at 3.06 Å and 4 Sr (2 at 3.09 and 2 at 3.11 Å)"}, "lowest_mixture_of_other_formulas": [{"formula": "SrSe", "space_group": "Fm-3m", "share_of_atoms": 0.667, "formation_energy_eV_per_atom": -2.388, "structure_is_from": "the Materials Project"}, {"formula": "LaSe", "space_group": "Fm-3m", "share_of_atoms": 0.333, "formation_energy_eV_per_atom": -2.274, "structure_is_from": "the Materials Project"}], "energy_above_that_mixture_meV_per_atom": 46}, "notes_on_the_results": {"notes": ["Through their 6 Se, Sr1 and Sr3 each share edges with 8 Sr and 4 La, and corners with 2 Sr (Sr–Se–Sr 179°) and 4 La. Through its 6 Se, Sr2 shares edges with 6 Sr and 6 La, and corners with 6 Sr (Sr–Se–Sr 179°). Through its 6 Se, La shares edges with 9 Sr and 3 La, and corners with 6 Sr.", "No lower state came from starting with parallel or opposed spins."], "on_the_method": {"known_error": "On compounds with a large volume per atom in our tests, it missed measured formation enthalpies by 0.06 eV per atom and volumes by 1.7% on average. Its competing phases and elements may have used any of our builds. Put on one zero, their energies agreed within 0.13 meV per atom in nine of ten, but about one magnetic run in fifty ended in another state."}}, "run_times": {"relaxation_and_ground_state": ["The learned potential PET-MAD, first guess at the structure, which DFT may not use (12 atoms): 10 s on 4 vCPUs (AMD EPYC).", "r²SCAN+rVV10 single point (12 atoms, 3×3×3 k-mesh, spin-polarised): 22 s on 4 vCPUs (Intel Xeon).", "r²SCAN+rVV10 single point, 10 runs: from 8 s (12 atoms, 96 k-points, light settings) to 28 s (24 atoms, 48 k-points, spin-polarised, light settings) on 16 vCPUs, summing to 3.1 min.", "r²SCAN+rVV10 relaxation (12 atoms, 5×5×5 k-mesh, 4 steps): 25 s on 16 vCPUs (Intel Xeon).", "r²SCAN+rVV10 single point with band energies (12 atoms, 135 k-points, bands at 189 k-points): 56 s on 16 vCPUs (Intel Xeon).", "Together these used 74 vCPU-minutes."]}}